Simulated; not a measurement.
{"subject": "A step of wet etching: the Si–C bond of Si(OH)₂F–CH₃, attacked in water by HF with H₃O⁺, with 3 further water molecules", "context": "The cluster is a free molecule that stands for one site of a low-k organosilicate, with no lattice to hold it. The etchant is met in acidified HF. Clusters and etchants are crossed systematically, so this needn't be a workable etch, and one step's rate isn't a film's etch rate.", "cluster_smiles": "O[Si:1](O)(F)[CH3:2]", "etchant_smiles": "[FH:3].[OH3+]", "numbered_atoms": "1 is the centre, 2 leaves it, and 3 or an atom like it attacks. Protons on N, O, S and halogens are free to move, so the names are of the starting forms.", "total_charge": 1, "method": {"search": "A learned potential (OrbMol-v2), with a correction for the solvent that we fitted to DFT, searched at random for the complexes, intermediates and saddles, with protons passing directly or by way of the other molecules. It kept only paths on which the named etchant breaks the named bond, though a water may bind the centre too, and which leave the cluster's other bonds whole. So an attack by another of the molecules, on another bond or on a capping group may be faster. Most of that search ran on a quicker network that we taught to copy the potential, which then refined the lowest. All structures are closed shells, so no path by way of radicals, or of the solid's own electrons and holes, was searched.", "structures_and_vibrations": "B3LYP-D4 in PySCF, in a C-PCM continuum of water with SMD's radii (but at least 2 Å for metals), then converged the lowest candidates, followed each saddle downhill to both its ends by relaxations in short steps, and gave the vibrations, by differences of its forces. Its basis is def2-SVP on H to F, and def2-TZVP on heavier atoms without the main groups' f functions, with diffuse functions on N, chalcogens and halogens. Every structure, vibration and energy here is from DFT or beyond. ", "energies": "Final energies are single points by PySCF, in the def2-TZVPD basis with density fitting, in SMD's continuum of water at 25 °C, with SMD18's radii for Br and I and at least 2 Å for each metal. Elements past Kr have def2's scalar-relativistic core potentials, and there is no other relativity, no spin–orbit coupling and no counterpoise correction. The second continuum is C-PCM, with 1.2 times the van der Waals radii (1.32 Å for H, and at least 2.4 Å for metals) and no surface tensions. The values in a vacuum are on the same structures. There most ions with two or more negative charges don't bind their last electrons, which only the basis holds in. CCSD(T) is a composite estimate of its basis limit in a vacuum, with ωB97M-V's solvation energy added: Hartree–Fock in quadruple zeta, MP2's correlation extrapolated from triple and quadruple zeta (both by PySCF), and Psi4's DLPNO-CCSD(T) less its local MP2 in triple zeta, with its normal cut-offs, but for a tight one on pairs and looser ones on triples. The bases are jun-cc-pV(n+d)Z for H, B to F and Al to Cl, cc-pwCVnZ for the d block, and aug-cc-pwCVnZ less its highest diffuse shell for the heavier p block, with core potentials from Cu on. The d block's outer cores and the heavier p block's d shells are correlated, and other cores are frozen. On 14 small reactions of ours, the local approximation was 0.014 eV (0.6% of their mean size) from canonical CCSD(T) on average, and at most 0.04 eV (3%), and bound every complex a little too weakly.", "charges_and_bond_orders": "Charges, Wiberg's bond orders (both in intrinsic atomic orbitals) and frontier levels are ωB97M-V's in SMD. Atoms are numbered by their lines in that point's own structure, and angles are in degrees.", "free_energies": "A free energy adds to each method's energy the zero-point and thermal terms of a rigid rotor and harmonic oscillator, with Grimme's free-rotor entropy for soft modes, at 1 mol/L. Each state is the lowest arrangement that was found for it, with no symmetry number or entropy of conformers, so values are for one bond. Changes of conformer and of hydrogen bonds, the moves of protons away from an intermediate's centre or within the reactants' and products' complexes, and a metal's uptake of water are all taken to be fast.", "barriers_and_rates": "The barrier is the largest rise in free energy along the path, from the separate reactants, their complex, or any intermediate that is reached before that rise's top. B3LYP-D4, with estimated thermal terms, judges which minima off the path are so reached. But where such a minimum seemed deep enough to raise the barrier, and its way in lay within about 30 kJ/mol of that top, ωB97M-V at 25 °C settles it for all methods. Every method's barrier is along the path that is lowest by ωB97M-V, which needn't be its own lowest. Rates are Eyring's, with no tunnelling or recrossing. The continuum is that of pure water at 25 °C at every temperature, which is a rough stand-in for a hot or concentrated bath, and its own entropy is counted in the energy. Bringing molecules together costs a gas's entropy here, so a barrier from the separate reactants probably grows too fast with temperature, by roughly 15 kJ/mol in 100 K, and these rates give no reliable activation energy."}, "known_errors": "These calculations missed their check against measurements, in every method. On 31 measured rates of molecules in water, ωB97M-V's barriers are 13 kJ/mol (17%) off on average, which is over a hundredfold in rate. It orders 49 of 53 clearly different pairs of molecules' rates rightly, but its differences are about as far off as the measured ones are large. Against 19 etch rates of Si, Ge and their compounds, each taken as one site's barrier, it's 27 kJ/mol (30%) off, and orders only 16 of 21 clear pairs rightly, so it doesn't predict selectivities. Its 22 activation energies are 30 kJ/mol (51%) too low on average. No molecule tested an oxidation, fluoride's attack on Si, or any bond of Si or Ge but Si–O, and nothing tested HfO₂, ZrO₂, a low-k film or any III–V compound but AlN. In our own tests, three new searches in place of the one, with an earlier and less thorough way of following them up, moved 102 barriers by 4 kJ/mol (6%) on average, 13 of them by over 10, and by at most 26. Converging and vibrating the structures again in a triple-zeta basis on every atom moved 21 smaller cases' barriers by 1.2 kJ/mol (1.4%) on average, and by at most 4. The forces leave out the grid's response. Adding it, on a finer grid, moved 34 structures' free energies by 0.3 kJ/mol on average (0.4% of a typical barrier), and by at most 3.", "separate_reactants": {"about": "The zero of every level is the cluster alone at 1 mol/L, and the etchant together with its waters at 1 mol/L, each in the continuum. That leaves out the coming together of HF and H₃O⁺ from a dilute bath, whose free energy is +21 kJ/mol by ωB97M-V at 1 mol/L, from three waters round each.", "cluster": {"centre": "Si2", "centre's_charge": 1.91, "centre's_neighbours": [{"atoms": "Si2–C1", "group": "CH₃, which leaves", "length_ang": 1.829, "bond_order": 0.83, "charge": -0.95}, {"atoms": "Si2–O3", "group": "OH", "length_ang": 1.637, "bond_order": 0.77, "charge": -0.91, "hydrogen_bonds_accepted": 0, "angle_from_the_leaving_atom": 110}, {"atoms": "Si2–O4", "group": "OH", "length_ang": 1.637, "bond_order": 0.77, "charge": -0.91, "hydrogen_bonds_accepted": 0, "angle_from_the_leaving_atom": 110}, {"atoms": "Si2–F5", "group": "F", "length_ang": 1.627, "bond_order": 0.61, "charge": -0.6, "hydrogen_bonds_accepted": 0, "angle_from_the_leaving_atom": 110}], "highest_filled_eV": -11.756, "lowest_empty_eV": 0.713}, "etchant_with_its_waters": {"molecules": "HF + H₃O⁺ + 3 H₂O", "highest_filled_eV": -12.274, "imaginary_modes_counted_as_real_per_cm": ["30i"]}}, "mechanism": "associative: the centre takes a new group, and the bond breaks afterwards", "lowest_path_found": [{"point": "the reactants' complex", "molecules": "SiCH₅O₂F + HF + H₃O⁺ + 3 H₂O", "free_energy_at_25_C_kJ_per_mol": {"ωB97M-V": 26.2, "PBE0-D3(BJ)": 20.4, "r²SCAN-D4": 22.0, "LC-ωPBE-D3(BJ)": 26.7, "CCSD(T)": 26.8, "ωB97M-V in C-PCM": 28.1}, "energy_without_thermal_terms_by_ωB97M-V_kJ_per_mol": -35.6, "centre": "Si2", "centre's_charge": 1.92, "centre's_neighbours": [{"atoms": "Si2–C5", "group": "CH₃, which leaves", "length_ang": 1.834, "bond_order": 0.81, "charge": -0.96}, {"atoms": "Si2–O1", "group": "OH", "length_ang": 1.66, "bond_order": 0.69, "charge": -0.87, "hydrogen_bonds_accepted": 1, "angle_from_the_leaving_atom": 112}, {"atoms": "Si2–O3", "group": "OH", "length_ang": 1.617, "bond_order": 0.81, "charge": -0.93, "hydrogen_bonds_accepted": 0, "angle_from_the_leaving_atom": 117}, {"atoms": "Si2–F4", "group": "F", "length_ang": 1.619, "bond_order": 0.62, "charge": -0.59, "hydrogen_bonds_accepted": 0, "angle_from_the_leaving_atom": 109}], "imaginary_modes_counted_as_real_per_cm": ["34i"]}, {"point": "saddle 1", "what": "Between the two ends of its descents, Si2–F6 forms and H16 moves from F6 to O9.", "unstable_mode_per_cm": "152i", "that_mode_mostly_changes": ["Si2–F6"], "free_energy_at_25_C_kJ_per_mol": {"ωB97M-V": 57.0, "PBE0-D3(BJ)": 61.7, "r²SCAN-D4": 54.9, "LC-ωPBE-D3(BJ)": 63.6, "CCSD(T)": 62.6, "ωB97M-V in C-PCM": 69.2}, "energy_without_thermal_terms_by_ωB97M-V_kJ_per_mol": -15.8, "centre": "Si2", "centre's_charge": 1.88, "centre's_neighbours": [{"atoms": "Si2–C5", "group": "CH₃, which leaves", "length_ang": 1.85, "bond_order": 0.8, "charge": -0.94}, {"atoms": "Si2–O1", "group": "OH", "length_ang": 1.649, "bond_order": 0.76, "charge": -0.91, "hydrogen_bonds_accepted": 0, "angle_from_the_leaving_atom": 121}, {"atoms": "Si2–O3", "group": "OH", "length_ang": 1.681, "bond_order": 0.67, "charge": -0.85, "hydrogen_bonds_accepted": 1, "angle_from_the_leaving_atom": 117}, {"atoms": "Si2–F4", "group": "F", "length_ang": 1.659, "bond_order": 0.56, "charge": -0.63, "hydrogen_bonds_accepted": 0, "angle_from_the_leaving_atom": 102}, {"atoms": "Si2–F6", "group": "F", "length_ang": 2.208, "bond_order": 0.19, "charge": -0.59, "hydrogen_bonds_accepted": 2, "angle_from_the_leaving_atom": 84}], "other_changing_bonds": [{"atoms": "F6–H16", "length_ang": 1.291, "bond_order": 0.28}, {"atoms": "O9–H16", "length_ang": 1.092, "bond_order": 0.54}]}, {"point": "intermediate 1", "what": "an adduct", "molecules": "SiCH₅O₂F₂⁻ + 2 H₃O⁺ + 2 H₂O", "free_energy_at_25_C_kJ_per_mol": {"ωB97M-V": 42.4, "PBE0-D3(BJ)": 45.2, "r²SCAN-D4": 38.6, "LC-ωPBE-D3(BJ)": 47.1, "CCSD(T)": 46.0, "ωB97M-V in C-PCM": 49.2}, "energy_without_thermal_terms_by_ωB97M-V_kJ_per_mol": -32.0, "centre": "Si2", "centre's_charge": 1.88, "centre's_neighbours": [{"atoms": "Si2–C5", "group": "CH₃, which leaves", "length_ang": 1.864, "bond_order": 0.79, "charge": -0.93}, {"atoms": "Si2–O1", "group": "OH", "length_ang": 1.719, "bond_order": 0.62, "charge": -0.81, "hydrogen_bonds_accepted": 1, "angle_from_the_leaving_atom": 121}, {"atoms": "Si2–O3", "group": "OH", "length_ang": 1.703, "bond_order": 0.66, "charge": -0.84, "hydrogen_bonds_accepted": 1, "angle_from_the_leaving_atom": 122}, {"atoms": "Si2–F4", "group": "F", "length_ang": 1.73, "bond_order": 0.48, "charge": -0.66, "hydrogen_bonds_accepted": 0, "angle_from_the_leaving_atom": 95}, {"atoms": "Si2–F6", "group": "F", "length_ang": 1.74, "bond_order": 0.45, "charge": -0.63, "hydrogen_bonds_accepted": 1, "angle_from_the_leaving_atom": 92}]}, {"point": "saddle 2", "what": "Between the two ends of its descents, Si2–C5 breaks and H23 moves from O9 to C5.", "unstable_mode_per_cm": "1208i", "that_mode_mostly_changes": ["O9–H23", "C5–H23"], "free_energy_at_25_C_kJ_per_mol": {"ωB97M-V": 150.1, "PBE0-D3(BJ)": 149.6, "r²SCAN-D4": 135.9, "LC-ωPBE-D3(BJ)": 154.4, "CCSD(T)": 155.9, "ωB97M-V in C-PCM": 156.8}, "energy_without_thermal_terms_by_ωB97M-V_kJ_per_mol": 81.8, "centre": "Si2", "centre's_charge": 1.94, "centre's_neighbours": [{"atoms": "Si2–C5", "group": "CH₄, which leaves", "length_ang": 2.03, "bond_order": 0.45, "charge": -0.9}, {"atoms": "Si2–O1", "group": "OH", "length_ang": 1.659, "bond_order": 0.74, "charge": -0.91, "hydrogen_bonds_accepted": 0, "angle_from_the_leaving_atom": 116}, {"atoms": "Si2–O3", "group": "OH", "length_ang": 1.681, "bond_order": 0.68, "charge": -0.84, "hydrogen_bonds_accepted": 1, "angle_from_the_leaving_atom": 125}, {"atoms": "Si2–F4", "group": "F", "length_ang": 1.691, "bond_order": 0.52, "charge": -0.64, "hydrogen_bonds_accepted": 0, "angle_from_the_leaving_atom": 87}, {"atoms": "Si2–F6", "group": "F", "length_ang": 1.689, "bond_order": 0.5, "charge": -0.62, "hydrogen_bonds_accepted": 1, "angle_from_the_leaving_atom": 86}], "other_changing_bonds": [{"atoms": "C5–H23", "length_ang": 1.327, "bond_order": 0.46}, {"atoms": "O9–H23", "length_ang": 1.324, "bond_order": 0.32}]}, {"point": "the products' complex", "molecules": "SiH₂O₂F₂ + CH₄ + H₃O⁺ + 3 H₂O", "free_energy_at_25_C_kJ_per_mol": {"ωB97M-V": -78.0, "PBE0-D3(BJ)": -69.8, "r²SCAN-D4": -80.1, "LC-ωPBE-D3(BJ)": -67.2, "CCSD(T)": -85.9, "ωB97M-V in C-PCM": -79.3}, "energy_without_thermal_terms_by_ωB97M-V_kJ_per_mol": -132.8, "centre": "Si2", "centre's_charge": 2.07, "centre's_neighbours": [{"atoms": "Si2–C5", "group": "CH₄, which leaves", "length_ang": 3.752, "bond_order": 0, "charge": -0.67}, {"atoms": "Si2–O1", "group": "OH", "length_ang": 1.6, "bond_order": 0.82, "charge": -0.92, "hydrogen_bonds_accepted": 0}, {"atoms": "Si2–O3", "group": "OH", "length_ang": 1.614, "bond_order": 0.77, "charge": -0.9, "hydrogen_bonds_accepted": 1}, {"atoms": "Si2–F4", "group": "F", "length_ang": 1.597, "bond_order": 0.64, "charge": -0.58, "hydrogen_bonds_accepted": 0}, {"atoms": "Si2–F6", "group": "F", "length_ang": 1.601, "bond_order": 0.64, "charge": -0.58, "hydrogen_bonds_accepted": 0}]}], "barrier": {"at_25_C_kJ_per_mol": {"ωB97M-V": 150.1, "PBE0-D3(BJ)": 149.6, "r²SCAN-D4": 135.9, "LC-ωPBE-D3(BJ)": 154.4, "CCSD(T)": 155.9, "ωB97M-V in C-PCM": 156.8}, "range_over_the_methods_kJ_per_mol": 20.9, "that_range_as_percent_of_ωB97M-V's_barrier": 14, "by_ωB97M-V_it_runs": "from the separate reactants to saddle 2", "its_parts_by_ωB97M-V_kJ_per_mol": {"energy_in_a_vacuum": 54.0, "the_continuum": 27.8, "zero_point_energy": 12.1, "thermal_enthalpy": -2.3, "minus_T_times_entropy": 58.5}, "the_same_rise_by_the_structures'_B3LYP-D4_kJ_per_mol": 165.9}, "rates": [{"celsius": 25, "barrier_by_ωB97M-V_kJ_per_mol": 150.1, "log10_of_the_rate_per_second_with_1_mol_per_L_of_etchant_with_its_parts_together": {"ωB97M-V": -13.5, "PBE0-D3(BJ)": -13.4, "r²SCAN-D4": -11.0, "LC-ωPBE-D3(BJ)": -14.2, "CCSD(T)": -14.5, "ωB97M-V in C-PCM": -14.7}}, {"celsius": 80, "barrier_by_ωB97M-V_kJ_per_mol": 161.1, "log10_of_the_rate_per_second_with_1_mol_per_L_of_etchant_with_its_parts_together": {"ωB97M-V": -11.0, "PBE0-D3(BJ)": -10.9, "r²SCAN-D4": -8.9, "LC-ωPBE-D3(BJ)": -11.6, "CCSD(T)": -11.8, "ωB97M-V in C-PCM": -11.9}}], "another_path": {"mechanism": "associative: the centre takes a new group, and the bond breaks afterwards", "points": ["the reactants' complex", {"point": "saddle 3", "what": "Between the two ends of its descents, Si2–F6 forms, H16 moves from F6 to O9 and H18 moves from O7 to O1.", "unstable_mode_per_cm": "219i", "that_mode_mostly_changes": ["Si2–F6", "O9–H16", "F6–H16"], "free_energy_at_25_C_kJ_per_mol": {"ωB97M-V": 59.5, "PBE0-D3(BJ)": 65.3, "r²SCAN-D4": 57.8, "LC-ωPBE-D3(BJ)": 64.7, "CCSD(T)": 65.4, "ωB97M-V in C-PCM": 64.7}, "energy_without_thermal_terms_by_ωB97M-V_kJ_per_mol": 3.6, "centre": "Si2", "centre's_charge": 1.88, "centre's_neighbours": [{"atoms": "Si2–C5", "group": "CH₃, which leaves", "length_ang": 1.849, "bond_order": 0.81, "charge": -0.94}, {"atoms": "Si2–O1", "group": "OH", "length_ang": 1.672, "bond_order": 0.68, "charge": -0.83, "hydrogen_bonds_accepted": 1, "angle_from_the_leaving_atom": 118}, {"atoms": "Si2–O3", "group": "OH", "length_ang": 1.655, "bond_order": 0.75, "charge": -0.91, "hydrogen_bonds_accepted": 0, "angle_from_the_leaving_atom": 120}, {"atoms": "Si2–F4", "group": "F", "length_ang": 1.668, "bond_order": 0.56, "charge": -0.63, "hydrogen_bonds_accepted": 0, "angle_from_the_leaving_atom": 102}, {"atoms": "Si2–F6", "group": "F", "length_ang": 2.165, "bond_order": 0.2, "charge": -0.56, "hydrogen_bonds_accepted": 1, "angle_from_the_leaving_atom": 83}], "other_changing_bonds": [{"atoms": "O1–H18", "length_ang": 1.363, "bond_order": 0.28}, {"atoms": "F6–H16", "length_ang": 1.131, "bond_order": 0.41}, {"atoms": "O7–H18", "length_ang": 1.088, "bond_order": 0.55}, {"atoms": "O9–H16", "length_ang": 1.218, "bond_order": 0.41}]}, {"point": "intermediate 2", "what": "an adduct", "molecules": "SiCH₆O₂F₂ + H₃O⁺ + 3 H₂O", "free_energy_at_25_C_kJ_per_mol": {"ωB97M-V": 20.4, "PBE0-D3(BJ)": 27.0, "r²SCAN-D4": 24.2, "LC-ωPBE-D3(BJ)": 28.1, "CCSD(T)": 19.8, "ωB97M-V in C-PCM": 21.9}, "energy_without_thermal_terms_by_ωB97M-V_kJ_per_mol": -53.7, "centre": "Si2", "centre's_charge": 1.9, "centre's_neighbours": [{"atoms": "Si2–C5", "group": "CH₃, which leaves", "length_ang": 1.853, "bond_order": 0.8, "charge": -0.94}, {"atoms": "Si2–O1", "group": "OH₂", "length_ang": 1.969, "bond_order": 0.35, "charge": -0.71, "hydrogen_bonds_accepted": 0, "angle_from_the_leaving_atom": 88}, {"atoms": "Si2–O3", "group": "OH", "length_ang": 1.682, "bond_order": 0.68, "charge": -0.85, "hydrogen_bonds_accepted": 1, "angle_from_the_leaving_atom": 122}, {"atoms": "Si2–F4", "group": "F", "length_ang": 1.687, "bond_order": 0.53, "charge": -0.64, "hydrogen_bonds_accepted": 0, "angle_from_the_leaving_atom": 98}, {"atoms": "Si2–F6", "group": "F", "length_ang": 1.636, "bond_order": 0.6, "charge": -0.6, "hydrogen_bonds_accepted": 0, "angle_from_the_leaving_atom": 121}]}, {"point": "saddle 4", "what": "Between the two ends of its descents, Si2–C5 breaks, H19 moves from O7 to C5 and H24 moves from O3 to O10.", "unstable_mode_per_cm": "1200i", "that_mode_mostly_changes": ["O7–H19", "C5–H19"], "free_energy_at_25_C_kJ_per_mol": {"ωB97M-V": 153.5, "PBE0-D3(BJ)": 153.5, "r²SCAN-D4": 139.0, "LC-ωPBE-D3(BJ)": 157.2, "CCSD(T)": 160.8, "ωB97M-V in C-PCM": 159.2}, "energy_without_thermal_terms_by_ωB97M-V_kJ_per_mol": 86.4, "centre": "Si2", "centre's_charge": 1.94, "centre's_neighbours": [{"atoms": "Si2–C5", "group": "CH₄, which leaves", "length_ang": 2.041, "bond_order": 0.44, "charge": -0.89}, {"atoms": "Si2–O1", "group": "OH", "length_ang": 1.659, "bond_order": 0.75, "charge": -0.91, "hydrogen_bonds_accepted": 0, "angle_from_the_leaving_atom": 117}, {"atoms": "Si2–O3", "group": "OH", "length_ang": 1.687, "bond_order": 0.66, "charge": -0.82, "hydrogen_bonds_accepted": 1, "angle_from_the_leaving_atom": 125}, {"atoms": "Si2–F4", "group": "F", "length_ang": 1.692, "bond_order": 0.51, "charge": -0.64, "hydrogen_bonds_accepted": 0, "angle_from_the_leaving_atom": 86}, {"atoms": "Si2–F6", "group": "F", "length_ang": 1.674, "bond_order": 0.52, "charge": -0.64, "hydrogen_bonds_accepted": 0, "angle_from_the_leaving_atom": 86}], "other_changing_bonds": [{"atoms": "O3–H24", "length_ang": 1.394, "bond_order": 0.26}, {"atoms": "C5–H19", "length_ang": 1.322, "bond_order": 0.47}, {"atoms": "O7–H19", "length_ang": 1.337, "bond_order": 0.31}, {"atoms": "O10–H24", "length_ang": 1.076, "bond_order": 0.57}]}, "the products' complex"], "barrier_at_25_C_kJ_per_mol": {"ωB97M-V": 153.5, "PBE0-D3(BJ)": 153.5, "r²SCAN-D4": 139.0, "LC-ωPBE-D3(BJ)": 157.2, "CCSD(T)": 160.8, "ωB97M-V in C-PCM": 159.2}}, "net_reaction": {"about": "That bond's reaction with the neutral reagent, between separate molecules in the continuum with no explicit water, each at 1 mol/L but for water, which is pure. Against eight measured equilibria, ωB97M-V's net reactions are 28 kJ/mol (109%) too favourable for the four in which HF replaces a borate's OH, and 6 (47%) off on average for the rest. Against the NBS tables (Wagman et al., J. Phys. Chem. Ref. Data 11, Suppl. 2, 1982), ωB97M-V in SMD hydrates a lone HF 14 kJ/mol (43%) too weakly, and a water 4 kJ/mol (16%) too strongly, which by itself makes the side with HF too high.", "smiles": "C[Si](O)(O)F + F >> C + O[Si](O)(F)F", "free_energy_at_25_C_kJ_per_mol": {"ωB97M-V": -122.6, "PBE0-D3(BJ)": -116.4, "r²SCAN-D4": -130.4, "LC-ωPBE-D3(BJ)": -116.3, "CCSD(T)": -126.2, "ωB97M-V in C-PCM": -128.7}, "energy_without_thermal_terms_by_ωB97M-V_kJ_per_mol": -120.8}, "other_saddles_or_held_points": {"about": "These are the structures' own B3LYP-D4 energies, with no thermal terms, above the reactants' complex. None is on the paths above.", "list": [{"between": ["the reactants' complex", "the products' complex"], "is_a_saddle": true, "energy_kJ_per_mol": 163.4, "changing_bonds_ang": ["Si–C 2.04", "Si–F 1.76", "C–H 1.33", "O–H 1.43", "O–H 1.32", "O–H 1.06"]}]}, "starts_in_the_search": 8003, "series": ["Si–CH₃, with OH or F on the centre, in which what changes is the number of F groups on the centre", "Si(OH)₂F–CH₃ with each etchant"], "structures_ang": {"the separate cluster": ["C 1.199 0.832 0.061", "Si -0.300 -0.211 0.174", "O -0.021 -1.671 -0.510", "O -1.580 0.573 -0.477", "F -0.668 -0.489 1.735", "H 2.050 0.339 0.557", "H 1.465 1.008 -0.993", "H 1.029 1.806 0.545", "H -0.723 -2.337 -0.564", "H -2.451 0.149 -0.529"], "the reactants' complex": ["O -1.853 -0.539 -0.696", "Si -1.121 0.220 -1.978", "O 0.403 -0.318 -2.055", "F -1.815 -0.371 -3.316", "C -1.361 2.038 -1.942", "F -0.561 0.408 2.905", "O 0.806 1.763 1.557", "O -0.838 -1.615 1.451", "O 2.080 0.052 0.000", "O 1.594 -2.443 1.045", "H -2.764 -0.299 -0.461", "H 1.054 -0.138 -1.325", "H -0.845 2.474 -1.072", "H -0.953 2.500 -2.856", "H -2.431 2.289 -1.871", "H -0.743 -0.819 2.084", "H 0.258 2.325 0.983", "H 0.081 1.078 2.264", "H 1.320 1.148 0.949", "H 0.095 -1.983 1.282", "H -1.201 -1.248 0.582", "H 2.064 -0.846 0.411", "H 3.009 0.245 -0.204", "H 2.034 -2.749 1.856", "H 1.688 -3.171 0.407"], "saddle 1": ["O -2.190 0.121 -2.123", "Si -0.657 0.706 -1.966", "O -0.333 1.569 -0.560", "F -0.882 2.028 -2.943", "C 0.769 -0.137 -2.790", "F -0.513 -0.981 -0.549", "O -0.760 1.083 1.925", "O -2.185 -0.981 1.542", "O 1.577 -1.363 0.530", "O 1.620 0.176 2.654", "H -2.369 -0.701 -1.644", "H -0.325 2.532 -0.683", "H 1.038 0.381 -3.723", "H 0.523 -1.183 -3.027", "H 1.650 -0.140 -2.131", "H 0.625 -1.176 0.028", "H -0.589 1.293 0.937", "H -1.375 0.249 1.908", "H 0.124 0.784 2.297", "H -1.669 -1.190 0.728", "H -2.040 -1.727 2.146", "H 2.300 -1.122 -0.078", "H 1.652 -0.770 1.346", "H 2.321 0.850 2.677", "H 1.687 -0.302 3.499"], "intermediate 1": ["O -1.199 -1.457 0.064", "Si -1.049 -0.483 -1.343", "O 0.517 0.047 -1.749", "F -0.796 -1.926 -2.263", "C -2.548 0.064 -2.307", "F -1.163 0.879 -0.267", "O 2.123 1.120 -0.090", "O -0.273 -0.832 2.251", "O 2.312 -0.655 1.881", "O 0.411 2.806 0.752", "H -1.115 -2.410 -0.098", "H 0.979 -0.542 -2.365", "H -3.437 0.022 -1.655", "H -2.435 1.114 -2.622", "H -2.741 -0.554 -3.194", "H 1.537 1.866 0.317", "H 2.272 0.449 0.642", "H -0.701 -1.116 1.290", "H 1.505 0.667 -0.786", "H 0.338 2.883 1.717", "H -0.491 -1.516 2.910", "H 2.727 -1.497 1.627", "H 0.735 -0.798 2.160", "H -0.321 2.210 0.476", "H 2.813 -0.340 2.653"], "saddle 2": ["O -2.430 -1.663 -1.230", "Si -0.881 -1.165 -0.907", "O -0.244 -1.475 0.617", "F -0.164 -2.548 -1.565", "C 0.055 -0.120 -2.375", "F -1.443 0.335 -0.372", "O 0.116 0.255 2.464", "O -2.080 1.497 2.053", "O 2.074 -0.174 -0.712", "O 1.976 1.669 1.276", "H -2.501 -2.547 -1.618", "H 0.274 -2.291 0.699", "H -0.934 -0.367 -2.816", "H 0.081 0.977 -2.388", "H 0.758 -0.571 -3.089", "H 0.843 0.852 2.095", "H 2.053 0.542 -0.020", "H 1.695 2.560 1.009", "H -0.008 -0.483 1.761", "H -0.762 0.791 2.427", "H -2.157 1.142 1.144", "H 2.773 0.075 -1.340", "H 0.939 -0.233 -1.391", "H -2.850 1.153 2.533", "H 2.818 1.791 1.747"], "the products' complex": ["O -1.119 0.294 2.104", "Si -0.750 1.577 1.224", "O 0.083 1.242 -0.118", "F 0.075 2.578 2.156", "C 2.335 -0.313 2.218", "F -2.062 2.406 0.830", "O 0.507 -1.276 -0.859", "O -1.040 -2.197 1.038", "O -0.693 -0.880 -3.034", "O -0.696 1.864 -2.544", "H -1.131 -0.625 1.728", "H 0.518 -0.331 -0.528", "H 2.431 0.421 1.404", "H 3.323 -0.740 2.443", "H 1.648 -1.113 1.908", "H -1.898 -2.574 0.782", "H 1.936 0.184 3.114", "H -0.089 -1.760 -0.201", "H 0.017 -1.210 -1.784", "H -0.213 1.575 -1.022", "H -0.635 -2.849 1.635", "H -0.187 -1.115 -3.829", "H -0.727 0.106 -3.018", "H -0.079 2.421 -3.047", "H -1.554 2.316 -2.599"], "saddle 3": ["O 0.196 -0.872 0.397", "Si 0.055 -1.183 -1.239", "O -1.283 -0.543 -1.974", "F -0.499 -2.748 -1.075", "C 1.607 -1.440 -2.211", "F 0.662 0.893 -1.340", "O 1.098 0.978 1.724", "O -0.815 2.755 1.809", "O -0.931 2.553 -0.868", "O -0.414 -2.672 2.233", "H -0.057 -1.600 1.039", "H -2.008 -1.172 -2.109", "H 2.479 -1.066 -1.655", "H 1.760 -2.508 -2.424", "H 1.561 -0.895 -3.166", "H -0.118 1.680 -1.115", "H 1.871 1.380 1.290", "H 0.717 0.179 1.090", "H 0.385 1.694 1.801", "H -0.588 3.629 2.169", "H -1.591 2.456 2.312", "H -0.978 2.674 0.120", "H -1.812 2.258 -1.156", "H -1.354 -2.916 2.232", "H 0.056 -3.513 2.116"], "intermediate 2": ["O 0.080 -0.961 0.605", "Si -1.739 -0.350 1.048", "O -1.336 1.069 0.240", "F -3.215 0.268 1.585", "C -2.395 -1.840 0.162", "F -1.181 -0.467 2.582", "O 0.676 -1.185 -2.065", "O 2.510 2.056 -0.518", "O 2.074 0.490 1.692", "O 0.360 1.398 -1.670", "H 0.302 -1.111 -0.348", "H -2.027 1.751 0.258", "H -1.886 -1.990 -0.801", "H -2.210 -2.739 0.773", "H -3.477 -1.760 -0.015", "H 2.568 2.997 -0.289", "H 1.552 -1.518 -2.320", "H 0.040 -1.651 -2.632", "H 0.517 0.453 -1.976", "H 2.442 1.571 0.341", "H 2.828 -0.036 2.006", "H 1.760 0.973 2.475", "H 0.832 -0.444 1.006", "H -0.326 1.311 -0.918", "H 1.248 1.716 -1.223"], "saddle 4": ["O -2.908 -1.717 -0.098", "Si -1.549 -0.795 0.136", "O -0.804 -0.121 -1.219", "F -2.417 0.625 0.438", "C -0.865 -0.627 2.051", "F -0.562 -2.142 0.021", "O 0.789 1.127 1.040", "O -0.350 2.556 -1.016", "O 2.895 -0.292 -0.035", "O 1.402 -0.827 -2.073", "H -3.743 -1.227 -0.063", "H -0.847 0.860 -1.308", "H -1.752 -1.291 2.131", "H -0.030 -1.241 2.413", "H -1.120 0.191 2.739", "H 0.462 1.738 0.331", "H 1.409 -1.777 -2.290", "H 1.582 0.665 0.671", "H -0.134 0.203 1.328", "H 0.217 2.986 -1.676", "H -1.025 3.214 -0.785", "H 3.153 -1.056 0.509", "H 3.720 0.185 -0.224", "H 0.424 -0.560 -1.713", "H 2.054 -0.676 -1.304"]}, "run_times": ["search by a learned potential (OrbMol-v2) plus a model of solvation (25 atoms): 1,197 s on 32 vCPUs (Intel Xeon).", "convergence of saddles, with the descents to their ends, by B3LYP-D4 in C-PCM water, in PySCF, 5 runs (25 atoms): 401 to 717 s each on 8 vCPUs (AMD EPYC).", "relaxation of the lowest candidates by B3LYP-D4 in C-PCM water, in PySCF, 4 runs (25 atoms): 271 to 425 s each on 8 vCPUs (AMD EPYC, Intel Xeon).", "vibrations by B3LYP-D4 in C-PCM water, in PySCF, 8 runs (25 atoms): 459 to 757 s each on 16 vCPUs (AMD EPYC, Intel Xeon).", "def2-TZVPD single points in PySCF, in four functionals in SMD water, and in ωB97M-V also in C-PCM and a vacuum, 14 runs (2 to 25 atoms): 11 to 927 s each on 4 vCPUs (AMD EPYC, Intel Xeon).", "search by a learned potential (OrbMol-v2) plus a model of solvation, 4 runs (2 to 10 atoms): 11 to 195 s each on 4 vCPUs (AMD EPYC).", "relaxation of the lowest candidates by B3LYP-D4 in C-PCM water, in PySCF, 5 runs (2 to 15 atoms): 12 to 165 s each on 4 vCPUs (AMD EPYC, Intel Xeon).", "vibrations by B3LYP-D4 in C-PCM water, in PySCF, 5 runs (2 to 15 atoms): 7 to 311 s each on 4 vCPUs (AMD EPYC, Intel Xeon).", "search by a learned potential (OrbMol-v2) plus a model of solvation (15 atoms): 392 s on 16 vCPUs (AMD EPYC)."]}